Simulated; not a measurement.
{"formula": "AlPS4", "space_group": "P-42c", "property": "Pockels effect", "method": {"name": "r²SCAN perturbation theory for χ⁽²⁾, the Raman tensors and the Born charges, and r²SCAN+rVV10 finite displacements for the vibrations at Γ, in a clamped cell at 0 K and at low optical frequency", "program": "The DFT code, with our own scripts for combining those by Veithen, Gonze and Ghosez's formula", "known_error": "In our tests on ten bulk crystals with gaps over 1.5 eV in r²SCAN, a main entry was typically 16% from the measured one and 0.6 to 1.3 times it, but three or four times off against films of AlN and GaN, and other entries were rougher."}, "notes": ["r is in Voigt's notation, with x, y and z along a, b and c. Symmetry gives the entries that aren't listed, and all change sign in the inverted crystal.", "Each largest value is over all polarisations of the light and directions of the field. The field's sense, which isn't given, is the one that makes r positive, and its parts' signs follow that.", "A field E changes the refractive index n by −n³rE/2.", "The remaining notes are on the crystal's structure and ground state.", "The gap in r²SCAN+rVV10 is typically 20 to 30% too narrow, by our tests."], "structure": {"cell": {"a": 5.678, "c": 8.967}, "sites": [["Al", "2a", 0, 0, 0.25], ["P", "2b", 0.5, 0, 0.25], ["S", "8n", 0.2042, 0.2764, 0.6235]], "relaxed_in": "r²SCAN+rVV10", "starting_structure": "a calculated one from the Materials Project"}, "values": {"largest_r_pm_per_V": 2.18, "largest_n3r_pm_per_V": 18.3, "largest_n3r_over_the_permittivity_along_the_field_pm_per_V": 3.31, "of_the_largest_r": {"light_polarised": "at θ = 50° from z and φ = 45° from x", "field": "at θ = 66° from z and φ = 45° from x", "electrons_part_pm_per_V": 1.98, "ions_part_pm_per_V": 0.2, "clamped_permittivity_along_the_field": 5.6, "vibrations_that_give_most": [{"frequency_cm-1": 571, "part_pm_per_V": -0.18, "kinetic_energy": "49% on P, 40% on S and 11% on Al"}, {"frequency_cm-1": 210, "part_pm_per_V": 0.18, "kinetic_energy": "75% on S and 21% on P"}, {"frequency_cm-1": 67, "part_pm_per_V": 0.16, "kinetic_energy": "73% on S, 14% on P and 13% on Al"}]}, "of_the_largest_n3r_over_the_permittivity": {"light_polarised": "at θ = 54° from z and φ = 45° from x", "field": "at θ = 54° from z and φ = 45° from x", "refractive_index": 2.033, "r_pm_per_V": 2.14, "electrons_part_pm_per_V": 2.0, "ions_part_pm_per_V": 0.14, "clamped_permittivity_along_the_field": 5.44, "vibrations_that_give_most": [{"frequency_cm-1": 571, "part_pm_per_V": -0.16, "kinetic_energy": "49% on P, 40% on S and 11% on Al"}, {"frequency_cm-1": 210, "part_pm_per_V": 0.15, "kinetic_energy": "75% on S and 21% on P"}]}, "r_pm_per_V": {"r41": -2.02, "r63": -1.52}, "electrons_parts_pm_per_V": {"r41": -1.75, "r63": -1.68}, "ions_parts_pm_per_V": {"r41": -0.27, "r63": 0.16}, "refractive_indices_for_light_polarised": {"across c": 2.047, "along c": 2.008}}, "ground_state": {"method": "r²SCAN+rVV10", "program": "dft", "energy_above_hull_meV_per_atom": 0, "magnetic_order": "none"}, "notes_on_the_results": {"notes": ["The electrons' response keeps r²SCAN's own gap, which is about 3.1 eV on its k-mesh, though a mesh can miss the band edges. The cell is clamped, as above its acoustic resonances, so the part that a piezoelectric strain adds is left out.", "The product n³r is largest for about the same light and field as r."]}, "run_times": {"this_property": ["r²SCAN DFPT Raman tensors and χ⁽²⁾ with their ground state (12 atoms, 18 k-points, 48-point k-mesh for the density and further k-points of its own for the field's response): 27 s on 16 vCPUs (AMD EPYC).", "r²SCAN+rVV10 finite-difference Γ-point phonons with their ground state (12 atoms, 36 k-points): 31 s on 16 vCPUs (AMD EPYC).", "r²SCAN DFPT permittivity and Born charges with their ground state (12 atoms, 36 k-points, further k-points of its own for the field's response): 9 s on 16 vCPUs (Intel Xeon).", "Together these used 18 vCPU-minutes."]}}